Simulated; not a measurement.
{"series": "Adatoms on monolayer SnSe₂", "what_changes": "what is put in", "about": "These values are gathered from the members' own records, and the series may have further members that aren't given here. A pair of members is compared in the methods that have both. The methods disagree on it if two put it in opposite orders, each by more than any stated margin, and it's otherwise too close to tell if one is within that margin. Signs are counted likewise. A percentage is null where the mean size is within the margin. Agreement between methods doesn't show that they're right.", "quantities": [{"quantity": "the neutral defect's formation energy, with every element from its own phase, in eV", "methods_and_checks": ["Plane-wave DFT, of single defects or pairs in free-standing monolayers, in cells of 72 to 252 sites at Γ, with no spin–orbit coupling. Each charge's lowest shape and spin was searched for, and charged cells are corrected to a lone defect. HSE06, r²SCAN+rVV10 and rev-vdW-DF2 are relaxed on their own lattices. The screened hybrid, whose exact exchange follows the sheet's screening, is a single point on HSE06's structure. X_Y is X on a site of Y, v a vacancy, ad an adatom and i an interstitial. The levels missed their lab check, by about 15% of the gap against 12 that were measured on substrates, and ordered those no better than chance. HSE06's type of doping was right in 24 of 26 cases. No formation energy was checked against a measurement."], "members": [{"member": "H_ad", "note": "A carrier spreads over the cell, so this value depends on the cell's size. In r²SCAN+rVV10 it moves by +0.16 eV from Γ to the zone's boundary.", "HSE06": 0.77, "r²SCAN+rVV10": 0.7, "rev-vdW-DF2": 0.44}, {"member": "Li_ad", "note": "A carrier spreads over the cell, so this value depends on the cell's size. In r²SCAN+rVV10 it moves by +0.18 eV from Γ to the zone's boundary.", "HSE06": -1.22, "r²SCAN+rVV10": -1.38, "rev-vdW-DF2": -1.49}, {"member": "C_ad", "note": "The defect overlaps its images, so this value depends on the cell's size. In r²SCAN+rVV10 it moves by +0.13 eV from Γ to the zone's boundary. At the charge 0 the same atoms were 1.1 eV lower as another defect, in HSE06, which isn't counted.", "HSE06": 4.64, "r²SCAN+rVV10": 4.49, "rev-vdW-DF2": 3.98}, {"member": "N_ad", "note": "At the charge 0 the same atoms were 0.6 eV lower as another defect, in HSE06, which isn't counted.", "HSE06": 3.12, "r²SCAN+rVV10": 2.81, "rev-vdW-DF2": 2.57}, {"member": "O_ad", "note": "At the charge 0 the same atoms were 0.1 eV lower as another defect, in HSE06, which isn't counted.", "HSE06": -0.52, "r²SCAN+rVV10": -0.72, "rev-vdW-DF2": -0.86}, {"member": "F_ad", "note": "At the charge 0 the same atoms were 0.8 eV lower as another defect, in HSE06, which isn't counted.", "HSE06": -0.98, "r²SCAN+rVV10": -1.21}, {"member": "Na_ad", "note": "A carrier spreads over the cell, so this value depends on the cell's size. In r²SCAN+rVV10 it moves by +0.18 eV from Γ to the zone's boundary.", "HSE06": -1.25, "r²SCAN+rVV10": -1.49, "rev-vdW-DF2": -1.53}, {"member": "Al_ad", "note": "A carrier spreads over the cell, so this value depends on the cell's size. In r²SCAN+rVV10 it moves by +0.18 eV from Γ to the zone's boundary. At the charge 0 the adatom has sunk in and pushed the atom under it towards the other face, nearly as a split interstitial, so this isn't a plain adatom's value.", "HSE06": -0.51, "r²SCAN+rVV10": -0.55, "rev-vdW-DF2": -0.96}, {"member": "Si_ad", "note": "The defect overlaps its images, so this value depends on the cell's size. In r²SCAN+rVV10 it moves by +0.34 eV from Γ to the zone's boundary. In r²SCAN+rVV10 and rev-vdW-DF2 a carrier spreads over the cell, unlike in HSE06. At the charge 0 the same atoms were 1.0 eV lower as another defect, in HSE06, which isn't counted.", "HSE06": 1.45, "r²SCAN+rVV10": 1.38, "rev-vdW-DF2": 0.68}, {"member": "S_ad", "note": "In HSE06 the neutral adatom has moved one of the sheet's atoms 1.4 Å off its site, so this isn't a plain adatom's value.", "HSE06": 0.68, "r²SCAN+rVV10": 0.69, "rev-vdW-DF2": 0.46}, {"member": "Cl_ad", "note": "In rev-vdW-DF2 a carrier spreads over the cell, unlike in HSE06.", "HSE06": 0.51, "r²SCAN+rVV10": 0.24, "rev-vdW-DF2": 0.04}, {"member": "K_ad", "note": "A carrier spreads over the cell, so this value depends on the cell's size. In r²SCAN+rVV10 it moves by +0.17 eV from Γ to the zone's boundary.", "HSE06": -1.79, "r²SCAN+rVV10": -2.09, "rev-vdW-DF2": -2.07}, {"member": "Sc_ad", "note": "A carrier spreads over the cell, so this value depends on the cell's size. In r²SCAN+rVV10 it moves by +0.24 eV from Γ to the zone's boundary. At the charge 0 the adatom has sunk in and pushed the atom under it towards the other face, nearly as a split interstitial, so this isn't a plain adatom's value.", "HSE06": -1.86, "r²SCAN+rVV10": -1.91, "rev-vdW-DF2": -2.14}, {"member": "Ti_ad", "note": "A carrier spreads over the cell, so this value depends on the cell's size. In r²SCAN+rVV10 it moves by +0.41 eV from Γ to the zone's boundary. At the charge 0 the adatom has sunk in and pushed the atom under it towards the other face, nearly as a split interstitial, so this isn't a plain adatom's value. At the charge 0 the same atoms were 0.5 eV lower as another defect, in HSE06, which isn't counted.", "HSE06": -0.71, "r²SCAN+rVV10": -0.8, "rev-vdW-DF2": -1.26}, {"member": "Cr_ad", "note": "Its reservoir is a metal that HSE06 suits poorly. At the charge 0 the adatom has sunk in and pushed the atom under it towards the other face, nearly as a split interstitial, so this isn't a plain adatom's value.", "HSE06": 0.03, "r²SCAN+rVV10": 0.32}, {"member": "Co_ad", "note": "Its reservoir is a metal that HSE06 suits poorly. At the charge 0 the adatom has sunk in and pushed the atom under it towards the other face, nearly as a split interstitial, so this isn't a plain adatom's value. In rev-vdW-DF2 a carrier spreads over the cell, unlike in HSE06.", "HSE06": -0.02, "r²SCAN+rVV10": 0.7, "rev-vdW-DF2": 0.54}, {"member": "Ni_ad", "note": "Its reservoir is a metal that HSE06 suits poorly. At the charge 0 the adatom has sunk in and pushed the atom under it towards the other face, nearly as a split interstitial, so this isn't a plain adatom's value. At the charge 0, r²SCAN+rVV10 has another shape or spin than HSE06, and rev-vdW-DF2 starts from that.", "HSE06": 0.07, "r²SCAN+rVV10": 0.34, "rev-vdW-DF2": 0.08}, {"member": "Cu_ad", "note": "At the charge 0 the adatom has sunk in and pushed the atom under it towards the other face, nearly as a split interstitial, so this isn't a plain adatom's value.", "HSE06": 0.44, "r²SCAN+rVV10": 0.6, "rev-vdW-DF2": 0.33}, {"member": "Zn_ad", "note": "At the charge 0 the adatom has sunk in and pushed the atom under it towards the other face, nearly as a split interstitial, so this isn't a plain adatom's value.", "HSE06": -0.13, "r²SCAN+rVV10": -0.04, "rev-vdW-DF2": -0.33}, {"member": "Se_ad", "HSE06": 0.83, "r²SCAN+rVV10": 0.9, "rev-vdW-DF2": 0.67}, {"member": "Y_ad", "note": "A carrier spreads over the cell, so this value depends on the cell's size. In r²SCAN+rVV10 it moves by +0.23 eV from Γ to the zone's boundary.", "HSE06": -2.05, "r²SCAN+rVV10": -2.1, "rev-vdW-DF2": -2.3}, {"member": "Mo_ad", "note": "The defect overlaps its images, so this value depends on the cell's size. In r²SCAN+rVV10 it moves by +0.39 eV from Γ to the zone's boundary. At the charge 0 the adatom has sunk in and pushed the atom under it towards the other face, nearly as a split interstitial, so this isn't a plain adatom's value. At the charge 0, r²SCAN+rVV10 has another shape or spin than HSE06, and rev-vdW-DF2 starts from that. At the charge 0 the same atoms were 0.3 eV lower as another defect, in HSE06, which isn't counted.", "HSE06": 1.58, "r²SCAN+rVV10": 1.62, "rev-vdW-DF2": 1.2}, {"member": "Ru_ad", "note": "Its reservoir is a metal that HSE06 suits poorly. The defect overlaps its images, so this value depends on the cell's size. In r²SCAN+rVV10 it moves by +0.17 eV from Γ to the zone's boundary. At the charge 0 the adatom has sunk in and pushed the atom under it towards the other face, nearly as a split interstitial, so this isn't a plain adatom's value.", "HSE06": 1.03, "r²SCAN+rVV10": 1.39, "rev-vdW-DF2": 0.96}, {"member": "Pd_ad", "note": "Its reservoir is a metal that HSE06 suits poorly. At the charge 0 the adatom has sunk in and pushed the atom under it towards the other face, nearly as a split interstitial, so this isn't a plain adatom's value.", "HSE06": 0.0, "r²SCAN+rVV10": 0.49, "rev-vdW-DF2": 0.27}, {"member": "Ag_ad", "note": "A carrier spreads over the cell, so this value depends on the cell's size. In r²SCAN+rVV10 it moves by +0.15 eV from Γ to the zone's boundary.", "HSE06": 0.8, "r²SCAN+rVV10": 1.05, "rev-vdW-DF2": 0.75}, {"member": "In_ad", "note": "A carrier spreads over the cell, so this value depends on the cell's size. In r²SCAN+rVV10 it moves by +0.18 eV from Γ to the zone's boundary.", "HSE06": 0.06, "r²SCAN+rVV10": 0.03, "rev-vdW-DF2": -0.32}, {"member": "Sn_ad", "note": "The defect overlaps its images, so this value depends on the cell's size. In r²SCAN+rVV10 it moves by +0.34 eV from Γ to the zone's boundary. In r²SCAN+rVV10 and rev-vdW-DF2 a carrier spreads over the cell, unlike in HSE06.", "HSE06": 0.45, "r²SCAN+rVV10": 0.32, "rev-vdW-DF2": -0.3}, {"member": "Sb_ad", "note": "A carrier spreads over the cell, so this value depends on the cell's size. In r²SCAN+rVV10 it moves by +0.23 eV from Γ to the zone's boundary.", "HSE06": 1.02, "r²SCAN+rVV10": 1.0, "rev-vdW-DF2": 0.44}, {"member": "Hf_ad", "note": "A carrier spreads over the cell, so this value depends on the cell's size. In r²SCAN+rVV10 it moves by +0.42 eV from Γ to the zone's boundary. At the charge 0 the adatom has sunk in and pushed the atom under it towards the other face, nearly as a split interstitial, so this isn't a plain adatom's value. At the charge 0 the same atoms were 0.6 eV lower as another defect, in HSE06, which isn't counted.", "HSE06": -0.59, "r²SCAN+rVV10": -0.65, "rev-vdW-DF2": -1.13}, {"member": "W_ad", "note": "The defect overlaps its images, so this value depends on the cell's size. In r²SCAN+rVV10 it moves by +0.29 eV from Γ to the zone's boundary. At the charge 0 the adatom has sunk in and pushed the atom under it towards the other face, nearly as a split interstitial, so this isn't a plain adatom's value. At the charge 0, r²SCAN+rVV10 has another shape or spin than HSE06, and rev-vdW-DF2 starts from that. At the charge 0 the same atoms were 0.9 eV lower as another defect, in HSE06, which isn't counted.", "HSE06": 2.55, "r²SCAN+rVV10": 2.41, "rev-vdW-DF2": 1.43}, {"member": "Pt_ad", "note": "Its reservoir is a metal that HSE06 suits poorly. At the charge 0 the adatom has sunk in and pushed the atom under it towards the other face, nearly as a split interstitial, so this isn't a plain adatom's value.", "HSE06": 0.27, "r²SCAN+rVV10": 0.69, "rev-vdW-DF2": 0.39}, {"member": "Au_ad", "note": "At the charge 0 the adatom has sunk in and pushed the atom under it towards the other face, nearly as a split interstitial, so this isn't a plain adatom's value.", "HSE06": 1.04, "r²SCAN+rVV10": 1.23, "rev-vdW-DF2": 0.8}, {"member": "Bi_ad", "note": "A carrier spreads over the cell, so this value depends on the cell's size. In r²SCAN+rVV10 it moves by +0.26 eV from Γ to the zone's boundary.", "HSE06": 0.85, "r²SCAN+rVV10": 0.82, "rev-vdW-DF2": 0.29}]}, {"quantity": "the (+1/0) level, in eV above the middle of each method's own gap"}, {"quantity": "the (0/-1) level, in eV above the middle of each method's own gap"}]}